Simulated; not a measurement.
{"formula": "Rh4BiSb12", "space_group": "Im-3", "property": "orbital make-up of the electronic states", "method": {"name": "r²SCAN, with Löwdin's projections of the states", "program": "our DFT code", "known_error": "In our tests on 61 crystals, our DFT code and VASP agreed within 0.05 eV on a centre and 1 point on a share nine times in ten, but another choice of orbitals often changes a share by 10 to 60% of itself, and typically moves a centre by 0.1 eV, or by 0.3 for an early metal's d and 0.7 for a metal's p."}, "notes": ["Our DFT code projects the states on free atoms' orbitals, made orthogonal by Löwdin's method, and our own script averages over energy, so counts and shares are approximate.", "A shell's centre is the mean energy of the middle 80% of its filled states, over all its element's atoms, and its marks are the means around their 10% and 90% points. Its count includes its share of the bonds, so a formally empty shell has one too.", "Energies are from the Fermi level, and states are counted down to −12 eV, or −17 for Bi 6s, Bi 6p, Sb 5s and Sb 5p. A shell may have gaps between its marks, so its centre is a mean and needn't be a level. Weight in a distant band can pull a mark far out, and the centre too.", "Densities of states are of both spins, and are converged to about 5%, except beside narrow peaks and in dips. Those at the Fermi level are averaged over about 0.1 eV, so beside a steep edge they take in its tail.", "The rest of the states lies in shells that aren't named, such as most elements' outer s, or in no orbital, as between the atoms. Most metals' empty p shells aren't projected on, so their neighbours' counts and shares take in part of that weight.", "These states are calculated without spin–orbit coupling, which would split Bi 6p and Sb 5p."], "values": {"filled_shells": {"Rh 4d": {"electrons_per_atom": 8.4, "centre_eV": -3.0, "lower_mark_eV": -5.0, "upper_mark_eV": -1.6}, "Bi 6s": {"electrons_per_atom": 1.9, "centre_eV": -10.97, "lower_mark_eV": -12.6, "upper_mark_eV": -6.6}, "Bi 6p": {"electrons_per_atom": 2.9, "centre_eV": -2.57, "lower_mark_eV": -7.8, "upper_mark_eV": -0.2}, "Sb 5s": {"electrons_per_atom": 1.7, "centre_eV": -9.43, "lower_mark_eV": -11.6, "upper_mark_eV": -4.9}, "Sb 5p": {"electrons_per_atom": 3.2, "centre_eV": -3.23, "lower_mark_eV": -7.1, "upper_mark_eV": -1.0}}, "states_at_the_fermi_level_per_eV_per_atom": 0.26, "mean_states_per_eV_per_atom_in_ranges_from_the_fermi_level": {"−1.5 to 0 eV": 0.49, "−0.3 to 0 eV": 0.33, "0 to 0.3 eV": 0.24, "0 to 1.5 eV": 0.42}, "shares_at_the_fermi_level_percent": {"Sb 5p": 46, "Bi 6p": 31, "Rh 4d": 12, "Sb 5s": 7, "the rest": 4}, "states_at_the_fermi_level_per_eV_per_atom_of_its_element": {"Rh 4d": 0.13, "Bi 6s": 0.015, "Bi 6p": 1.4, "Sb 5s": 0.025, "Sb 5p": 0.17}}, "structure": {"cell": {"a": 9.379}, "sites": [["Rh", "8c", 0.25, 0.25, 0.25], ["Bi", "2a", 0, 0, 0], ["Sb", "24g", 0, 0.1535, 0.337]], "relaxed_in": "r²SCAN", "starting_structure": "a calculated one from the Alexandria database"}, "ground_state": {"method": "r²SCAN", "program": "our DFT code", "energy_above_hull_meV_per_atom": 87, "magnetic_order": "none"}, "notes_on_the_results": {"notes": ["Within 1.5 eV of the Fermi level the density of states, per eV and atom and averaged over about 0.1 eV, is highest (0.84) at −1.45 eV. Within 1.5 eV of the Fermi level it is lowest (0.22) at −0.55 eV."]}, "run_times": {"this_property": ["Our DFT code, r²SCAN single point with density of states (17 atoms, 6×6×6 k-mesh, 10×10×10 k-mesh for the density of states): 42 s on 16 vCPUs (Intel Xeon)."]}}